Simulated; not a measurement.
{"series": "Water molecules in amorphous Ga–Zn oxide (Ga:Zn = 2:1)", "what_changes": "the site", "about": "These values are gathered from the members' own records, and the series may have further members that aren't given here. A pair of members is compared in the methods that have both. The methods disagree on it if two put it in opposite orders, each by more than any stated margin, and it's otherwise too close to tell if one is within that margin. Signs are counted likewise. A percentage is null where the mean size is within the margin. Agreement between methods doesn't show that they're right.", "quantities": [{"quantity": "the formation energy at charge 0, as two hydroxyls, in eV", "methods_and_checks": ["Plane-wave PAW DFT in our DFT code, in periodic amorphous cells of about 72 metal atoms that a learned potential quenched and r²SCAN relaxed. r²SCAN found the structures, and the hybrids are single points there. DD-PBE0 has 1/ε∞ of exact exchange, and HISS is a double range-separated hybrid. Each site is an O that was chosen beside its cell's widest void. \"HSE06, relaxed\" is no single point, but has each structure converged again in HSE06. At each charge DFT relaxed starting structures about the site. Where a first round of those gave a form of the wanted sort, with an even number of electrons, a learned potential proposed more. The lowest form of that sort was taken, which needn't be the lowest in the cell. Where hops were searched, it then settled, step by step, into any lower minimum that it reaches with its charge kept, either over less than 0.2 eV or, if that minimum is no hop away, by a way no higher than its lowest hop. The film wasn't annealed about it. Only the neutral molecule was searched, whole or split into two hydroxyls. For those, each H in turn was also tried on every O within 6 Å of the chosen one, so they needn't be neighbours. The first starts lay within about 3.5 Å of the chosen O, and were followed wherever they relaxed to. No dispersion correction was added, which would lower a molecule's energy in the film. Its turning and rattling are treated as harmonic vibrations, which is crude in a wide void. A formation energy counts from the free molecule at rest. A site that has no such form, as one that traps nothing, has no value. At 30 sites of ten such defects in three compositions, r²SCAN's search was repeated with up to twice the starts and other random shakes. Of their 55 forms, 51 kept their energy within 0.05 eV. The other four differed by 0.3 to 0.5 eV (20 to 35% of r²SCAN's mean gap), two each way, so a search can miss a lower form. In cells four times as large, relaxed again in r²SCAN at the lower cutoff and with no new search, 55 formation energies moved by 0.13 eV, and 39 levels by 0.12 (root mean squares; both about 9% of that gap). Those of charged added O, of two holes and of two trapped electrons moved by up to 0.5. At the same structures, 16 r²SCAN levels differed in VASP by 0.04 eV, and 47 formation energies by 0.08 (root mean squares; 3 and 6% of that gap). No energy or level of this defect in an amorphous film was compared with a measurement, so those and their trends with composition are unchecked. In crystals, the enthalpies of making Zn(OH)₂, GaOOH and In(OH)₃ from their metals' oxides and water vapour were compared with measured ones, at 298 K and with r²SCAN's harmonic modes. HSE06's were 20% off (0.14 eV for each H₂O; a root mean square), within our bar of 0.2 eV, DD-PBE0's 19%, HISS's 18% and r²SCAN's 6%. HSE06's changes between metals were off by 97% of the measured changes (0.2 eV), which misses our bar of 50%, mostly as it binds GaOOH's water too weakly. The other hybrids' were about as far off, and r²SCAN's by 25%."], "members": [{"member": "cell 1, site 148", "r²SCAN": -1.05, "HSE06": -0.82, "DD-PBE0": -0.84, "HISS": -0.84, "HSE06, relaxed": -0.83}, {"member": "cell 2, site 85", "r²SCAN": -1.86, "HSE06": -1.53, "DD-PBE0": -1.54, "HISS": -1.53, "HSE06, relaxed": -1.52}, {"member": "cell 3, site 163", "r²SCAN": -0.75, "HSE06": -0.34, "DD-PBE0": -0.36, "HISS": -0.38, "HSE06, relaxed": -0.34}, {"member": "cell 4, site 164", "r²SCAN": -0.68, "HSE06": -0.4, "DD-PBE0": -0.47, "HISS": -0.54, "HSE06, relaxed": -0.41}, {"member": "cell 5, site 141", "r²SCAN": -0.78, "HSE06": -0.47, "DD-PBE0": -0.53, "HISS": -0.64, "HSE06, relaxed": -0.47}, {"member": "cell 6, site 140", "r²SCAN": -1.04, "HSE06": -0.75, "DD-PBE0": -0.77, "HISS": -0.81, "HSE06, relaxed": -0.75}, {"member": "cell 7, site 84", "r²SCAN": -1.15, "HSE06": -0.85, "DD-PBE0": -0.95, "HISS": -1.06, "HSE06, relaxed": -0.82}, {"member": "cell 8, site 104", "r²SCAN": -0.92, "HSE06": -0.58, "DD-PBE0": -0.61, "HISS": -0.57, "HSE06, relaxed": -0.58}], "agreement": {"margin": 0.05, "all methods": {"on_each_member's_sign": {"agree": 8, "disagree": 0}, "on_each_pair's_order": {"agree": 22, "disagree": 2, "too_close_to_tell": 4}}, "HSE06 against r²SCAN": {"on_each_member's_sign": {"agree": 8, "disagree": 0}, "on_each_pair's_order": {"agree": 24, "disagree": 1, "too_close_to_tell": 3}, "mean_difference": 0.311, "mean_absolute_difference_as_percent_of_the_mean_size": 30.3, "mean_absolute_difference_in_changes_between_members_as_percent_of_their_mean_size": 15.1}, "DD-PBE0 against r²SCAN": {"on_each_member's_sign": {"agree": 8, "disagree": 0}, "on_each_pair's_order": {"agree": 25, "disagree": 1, "too_close_to_tell": 2}, "mean_difference": 0.27, "mean_absolute_difference_as_percent_of_the_mean_size": 26.2, "mean_absolute_difference_in_changes_between_members_as_percent_of_their_mean_size": 19.7}, "HISS against r²SCAN": {"on_each_member's_sign": {"agree": 8, "disagree": 0}, "on_each_pair's_order": {"agree": 23, "disagree": 2, "too_close_to_tell": 3}, "mean_difference": 0.233, "mean_absolute_difference_as_percent_of_the_mean_size": 22.6, "mean_absolute_difference_in_changes_between_members_as_percent_of_their_mean_size": 32.2}, "HSE06, relaxed against r²SCAN": {"on_each_member's_sign": {"agree": 8, "disagree": 0}, "on_each_pair's_order": {"agree": 24, "disagree": 1, "too_close_to_tell": 3}, "mean_difference": 0.314, "mean_absolute_difference_as_percent_of_the_mean_size": 30.5, "mean_absolute_difference_in_changes_between_members_as_percent_of_their_mean_size": 16.5}}}, {"quantity": "the formation energy at charge 0, as a whole molecule, in eV", "methods_and_checks": ["Plane-wave PAW DFT in our DFT code, in periodic amorphous cells of about 72 metal atoms that a learned potential quenched and r²SCAN relaxed. r²SCAN found the structures, and the hybrids are single points there. DD-PBE0 has 1/ε∞ of exact exchange, and HISS is a double range-separated hybrid. Each site is an O that was chosen beside its cell's widest void. \"HSE06, relaxed\" is no single point, but has each structure converged again in HSE06. At each charge DFT relaxed starting structures about the site. Where a first round of those gave a form of the wanted sort, with an even number of electrons, a learned potential proposed more. The lowest form of that sort was taken, which needn't be the lowest in the cell. Where hops were searched, it then settled, step by step, into any lower minimum that it reaches with its charge kept, either over less than 0.2 eV or, if that minimum is no hop away, by a way no higher than its lowest hop. The film wasn't annealed about it. Only the neutral molecule was searched, whole or split into two hydroxyls. For those, each H in turn was also tried on every O within 6 Å of the chosen one, so they needn't be neighbours. The first starts lay within about 3.5 Å of the chosen O, and were followed wherever they relaxed to. No dispersion correction was added, which would lower a molecule's energy in the film. Its turning and rattling are treated as harmonic vibrations, which is crude in a wide void. A formation energy counts from the free molecule at rest. A site that has no such form, as one that traps nothing, has no value. At 30 sites of ten such defects in three compositions, r²SCAN's search was repeated with up to twice the starts and other random shakes. Of their 55 forms, 51 kept their energy within 0.05 eV. The other four differed by 0.3 to 0.5 eV (20 to 35% of r²SCAN's mean gap), two each way, so a search can miss a lower form. In cells four times as large, relaxed again in r²SCAN at the lower cutoff and with no new search, 55 formation energies moved by 0.13 eV, and 39 levels by 0.12 (root mean squares; both about 9% of that gap). Those of charged added O, of two holes and of two trapped electrons moved by up to 0.5. At the same structures, 16 r²SCAN levels differed in VASP by 0.04 eV, and 47 formation energies by 0.08 (root mean squares; 3 and 6% of that gap). No energy or level of this defect in an amorphous film was compared with a measurement, so those and their trends with composition are unchecked. In crystals, the enthalpies of making Zn(OH)₂, GaOOH and In(OH)₃ from their metals' oxides and water vapour were compared with measured ones, at 298 K and with r²SCAN's harmonic modes. HSE06's were 20% off (0.14 eV for each H₂O; a root mean square), within our bar of 0.2 eV, DD-PBE0's 19%, HISS's 18% and r²SCAN's 6%. HSE06's changes between metals were off by 97% of the measured changes (0.2 eV), which misses our bar of 50%, mostly as it binds GaOOH's water too weakly. The other hybrids' were about as far off, and r²SCAN's by 25%."], "members": [{"member": "cell 1, site 148", "r²SCAN": -0.7, "HSE06": -0.41, "DD-PBE0": -0.41, "HISS": -0.42, "HSE06, relaxed": -0.41}, {"member": "cell 2, site 85", "r²SCAN": -0.94, "HSE06": -0.51, "DD-PBE0": -0.46, "HISS": -0.28, "HSE06, relaxed": -0.51}, {"member": "cell 3, site 163", "r²SCAN": -0.75, "HSE06": -0.36, "DD-PBE0": -0.38, "HISS": -0.38, "HSE06, relaxed": -0.36}, {"member": "cell 4, site 164", "r²SCAN": -0.9, "HSE06": -0.62, "DD-PBE0": -0.69, "HISS": -0.79, "HSE06, relaxed": -0.63}, {"member": "cell 5, site 141", "r²SCAN": -0.84, "HSE06": -0.46, "DD-PBE0": -0.48, "HISS": -0.51, "HSE06, relaxed": -0.46}, {"member": "cell 6, site 140", "r²SCAN": -0.88, "HSE06": -0.6, "DD-PBE0": -0.63, "HISS": -0.68, "HSE06, relaxed": -0.6}, {"member": "cell 7, site 84", "r²SCAN": -0.92, "HSE06": -0.65, "DD-PBE0": -0.67, "HISS": -0.73, "HSE06, relaxed": -0.62}, {"member": "cell 8, site 104", "r²SCAN": -0.66, "HSE06": -0.33, "DD-PBE0": -0.36, "HISS": -0.37, "HSE06, relaxed": -0.33}], "agreement": {"margin": 0.05, "all methods": {"on_each_member's_sign": {"agree": 8, "disagree": 0}, "on_each_pair's_order": {"agree": 13, "disagree": 5, "too_close_to_tell": 10}}, "HSE06 against r²SCAN": {"on_each_member's_sign": {"agree": 8, "disagree": 0}, "on_each_pair's_order": {"agree": 16, "disagree": 1, "too_close_to_tell": 11}, "mean_difference": 0.331, "mean_absolute_difference_as_percent_of_the_mean_size": 40.2, "mean_absolute_difference_in_changes_between_members_as_percent_of_their_mean_size": 56.6}, "DD-PBE0 against r²SCAN": {"on_each_member's_sign": {"agree": 8, "disagree": 0}, "on_each_pair's_order": {"agree": 16, "disagree": 1, "too_close_to_tell": 11}, "mean_difference": 0.314, "mean_absolute_difference_as_percent_of_the_mean_size": 38.1, "mean_absolute_difference_in_changes_between_members_as_percent_of_their_mean_size": 79.7}, "HISS against r²SCAN": {"on_each_member's_sign": {"agree": 8, "disagree": 0}, "on_each_pair's_order": {"agree": 14, "disagree": 5, "too_close_to_tell": 9}, "mean_difference": 0.304, "mean_absolute_difference_as_percent_of_the_mean_size": 36.9, "mean_absolute_difference_in_changes_between_members_as_percent_of_their_mean_size": 145.1}, "HSE06, relaxed against r²SCAN": {"on_each_member's_sign": {"agree": 8, "disagree": 0}, "on_each_pair's_order": {"agree": 16, "disagree": 1, "too_close_to_tell": 11}, "mean_difference": 0.334, "mean_absolute_difference_as_percent_of_the_mean_size": 40.5, "mean_absolute_difference_in_changes_between_members_as_percent_of_their_mean_size": 55.5}}}, {"quantity": "the energy of the lowest two hydroxyls over the lowest whole molecule's, in eV", "methods_and_checks": ["Plane-wave PAW DFT in our DFT code, in periodic amorphous cells of about 72 metal atoms that a learned potential quenched and r²SCAN relaxed. r²SCAN found the structures, and the hybrids are single points there. DD-PBE0 has 1/ε∞ of exact exchange, and HISS is a double range-separated hybrid. Each site is an O that was chosen beside its cell's widest void. \"HSE06, relaxed\" is no single point, but has each structure converged again in HSE06. At each charge DFT relaxed starting structures about the site. Where a first round of those gave a form of the wanted sort, with an even number of electrons, a learned potential proposed more. The lowest form of that sort was taken, which needn't be the lowest in the cell. Where hops were searched, it then settled, step by step, into any lower minimum that it reaches with its charge kept, either over less than 0.2 eV or, if that minimum is no hop away, by a way no higher than its lowest hop. The film wasn't annealed about it. Only the neutral molecule was searched, whole or split into two hydroxyls. For those, each H in turn was also tried on every O within 6 Å of the chosen one, so they needn't be neighbours. The first starts lay within about 3.5 Å of the chosen O, and were followed wherever they relaxed to. No dispersion correction was added, which would lower a molecule's energy in the film. Its turning and rattling are treated as harmonic vibrations, which is crude in a wide void. A formation energy counts from the free molecule at rest. A site that has no such form, as one that traps nothing, has no value. At 30 sites of ten such defects in three compositions, r²SCAN's search was repeated with up to twice the starts and other random shakes. Of their 55 forms, 51 kept their energy within 0.05 eV. The other four differed by 0.3 to 0.5 eV (20 to 35% of r²SCAN's mean gap), two each way, so a search can miss a lower form. In cells four times as large, relaxed again in r²SCAN at the lower cutoff and with no new search, 55 formation energies moved by 0.13 eV, and 39 levels by 0.12 (root mean squares; both about 9% of that gap). Those of charged added O, of two holes and of two trapped electrons moved by up to 0.5. At the same structures, 16 r²SCAN levels differed in VASP by 0.04 eV, and 47 formation energies by 0.08 (root mean squares; 3 and 6% of that gap). No energy or level of this defect in an amorphous film was compared with a measurement, so those and their trends with composition are unchecked. In crystals, the enthalpies of making Zn(OH)₂, GaOOH and In(OH)₃ from their metals' oxides and water vapour were compared with measured ones, at 298 K and with r²SCAN's harmonic modes. HSE06's were 20% off (0.14 eV for each H₂O; a root mean square), within our bar of 0.2 eV, DD-PBE0's 19%, HISS's 18% and r²SCAN's 6%. HSE06's changes between metals were off by 97% of the measured changes (0.2 eV), which misses our bar of 50%, mostly as it binds GaOOH's water too weakly. The other hybrids' were about as far off, and r²SCAN's by 25%."], "members": [{"member": "cell 1, site 148", "r²SCAN": -0.35, "HSE06": -0.41, "DD-PBE0": -0.42, "HISS": -0.42, "HSE06, relaxed": -0.42}, {"member": "cell 2, site 85", "r²SCAN": -0.92, "HSE06": -1.01, "DD-PBE0": -1.09, "HISS": -1.25, "HSE06, relaxed": -1.01}, {"member": "cell 3, site 163", "r²SCAN": 0.0, "HSE06": 0.02, "DD-PBE0": 0.02, "HISS": 0.0, "HSE06, relaxed": 0.02}, {"member": "cell 4, site 164", "r²SCAN": 0.21, "HSE06": 0.22, "DD-PBE0": 0.22, "HISS": 0.25, "HSE06, relaxed": 0.22}, {"member": "cell 5, site 141", "r²SCAN": 0.06, "HSE06": -0.01, "DD-PBE0": -0.05, "HISS": -0.13, "HSE06, relaxed": -0.01}, {"member": "cell 6, site 140", "r²SCAN": -0.16, "HSE06": -0.15, "DD-PBE0": -0.14, "HISS": -0.13, "HSE06, relaxed": -0.15}, {"member": "cell 7, site 84", "r²SCAN": -0.23, "HSE06": -0.21, "DD-PBE0": -0.28, "HISS": -0.33, "HSE06, relaxed": -0.2}, {"member": "cell 8, site 104", "r²SCAN": -0.26, "HSE06": -0.26, "DD-PBE0": -0.25, "HISS": -0.2, "HSE06, relaxed": -0.26}], "agreement": {"margin": 0.05, "all methods": {"on_each_member's_sign": {"agree": 6, "disagree": 1, "too_close_to_tell": 1}, "on_each_pair's_order": {"agree": 24, "disagree": 2, "too_close_to_tell": 2}}, "HSE06 against r²SCAN": {"on_each_member's_sign": {"agree": 6, "disagree": 0, "too_close_to_tell": 2}, "on_each_pair's_order": {"agree": 26, "disagree": 0, "too_close_to_tell": 2}, "mean_difference": -0.02, "mean_absolute_difference_as_percent_of_the_mean_size": 12.8, "mean_absolute_difference_in_changes_between_members_as_percent_of_their_mean_size": 13.3}, "DD-PBE0 against r²SCAN": {"on_each_member's_sign": {"agree": 6, "disagree": 0, "too_close_to_tell": 2}, "on_each_pair's_order": {"agree": 26, "disagree": 1, "too_close_to_tell": 1}, "mean_difference": -0.0425, "mean_absolute_difference_as_percent_of_the_mean_size": 21.0, "mean_absolute_difference_in_changes_between_members_as_percent_of_their_mean_size": 21.1}, "HISS against r²SCAN": {"on_each_member's_sign": {"agree": 6, "disagree": 1, "too_close_to_tell": 1}, "on_each_pair's_order": {"agree": 25, "disagree": 1, "too_close_to_tell": 2}, "mean_difference": -0.07, "mean_absolute_difference_as_percent_of_the_mean_size": 37.4, "mean_absolute_difference_in_changes_between_members_as_percent_of_their_mean_size": 40.1}, "HSE06, relaxed against r²SCAN": {"on_each_member's_sign": {"agree": 6, "disagree": 0, "too_close_to_tell": 2}, "on_each_pair's_order": {"agree": 25, "disagree": 0, "too_close_to_tell": 3}, "mean_difference": -0.02, "mean_absolute_difference_as_percent_of_the_mean_size": 13.7, "mean_absolute_difference_in_changes_between_members_as_percent_of_their_mean_size": 14.2}}}]}